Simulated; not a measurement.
{"subject": "InAlP₂ with Ge on 12.5% of the Al sites (1.4×10²¹ cm⁻³)", "series": ["Dopants on 12.5% of the Al sites of InAlP₂ (1.4×10²¹ cm⁻³)", "Ge on Al in InAlP₂"], "host": {"name": "InAlP₂", "space_group": "P-4m2", "conventional_vectors_ang": {"a": [0.0, -4.016, 0.0], "b": [4.016, 0.0, 0.0], "c": [0.0, 0.0, 5.694]}, "about": "Its lattice was relaxed beforehand in our DFT code, with r²SCAN. It's an ordered model of an alloy whose real crystals are usually disordered.", "conduction_edge_at": "M", "valence_edge_at": "Γ"}, "cell": {"about": "One neutral dopant in a periodic cell with the undoped lattice, so the dopants form an ordered array, all of them substitutional, with no pairs, clusters or compensating defects. It doesn't show whether so much can be dissolved, or how much of it would be active in a real sample. In particular, one neutral dopant can't form a negative DX centre by taking another's electron.", "formula": "In8Al7P16Ge", "nearest_dopants_apart_ang": 9.8, "vectors_ang": [[0.0, 8.033, 5.694], [8.033, 0.0, -5.694], [0.0, 8.033, -5.694]]}, "structure": {"method": "r²SCAN in VASP 6.6.1 (our patched build), on a k-mesh of 3×3×3, through Γ, with our own optimiser. PBEsol first relaxed 6 starts with no symmetry in a cell of 64 atoms: the dopant on its site, with its neighbours moved out or in, with a bond broken in either of two ways, and shaken. r²SCAN then relaxed the lowest few there, each with the symmetry that it nearly had, and the best once more with no symmetry and a bond stretched. The lowest, and up to three others that might be lower at this concentration, were then relaxed in this cell. A form with less symmetry is taken only if it's lower by about 0.03 eV. In r²SCAN, a dopant whose valence differs from the replaced atom's began with a moment, and unless one is given lost it, or was lower without it. A hybrid's own relaxation, which wasn't run, might trap a carrier that this leaves free.", "site": "Al site, beside 4 P", "point_group": "-42m", "keeps_the_site's_symmetry": true, "dopant's_move_ang": 0.0, "bonds_ang": ["P 2.459", "P 2.459", "P 2.459", "P 2.459"], "moment_bohr_magnetons": 0.91, "the_replaced_atom's_bonds_ang": ["P 2.389", "P 2.389", "P 2.389", "P 2.389"], "atoms_near_the_dopant_ang": ["Ge 0.000 0.000 0.000", "P -2.069 0.000 -1.329", "P 0.000 -2.069 1.329", "P 0.000 2.069 1.329", "P 2.069 0.000 -1.329", "In -2.012 -2.022 -2.853", "In 2.022 2.012 2.853", "In -2.012 2.021 -2.853", "In 2.012 -2.021 -2.853", "In -2.022 -2.012 2.853", "In 2.012 2.022 -2.853", "In -2.022 2.012 2.853", "In 2.022 -2.012 2.853", "Al 0.000 4.040 0.001", "Al 4.040 0.000 -0.001", "Al 0.000 -4.040 0.001", "Al -4.040 0.000 -0.001"]}, "lattice_strain": {"method": "r²SCAN in VASP 6.6.1 (our patched build): the doped cell's stress, less the undoped cell's and corrected for the plane waves' cutoff and the forces left on its atoms, over the host's stiffness. This is the strain that would free the cell, to first order, averaged over the dopant's orientations. It includes the free carriers' own effect. The bands below are at the undoped lattice, and the gap's further change is the undoped host's under this strain, in r²SCAN.", "known_error": "Against measured lattices, for 17 dopants in Si, Ge, diamond, GaAs, GaSb and two oxides, the median error in the strain over the dopants' density was 0.25 Å³, or 9%, with every sign right, which passed our check. In those oxides, Nb's in SrTiO₃ was 1% too large, and Sn's in In₂O₃ 37% too small. It has no layered host.", "mean_linear_strain_percent": 0.255, "by_axis_percent": {"across c": 0.362, "along c": 0.042}, "linear_strain_over_the_dopants'_density_ang3": 1.88, "gap's_further_change_eV": 0.024}, "bands": {"method": "Each method is a self-consistent run in VASP 6.6.1 (our patched build) on the structure above, with a Gaussian smearing of 0.08 eV and no spin–orbit coupling. Our own script unfolds its orbitals by projecting them on the host's Bloch states. A doped cell's band edge is where most of the weight of the host's edge state has gone, so the dopant's own states may lie in the gap beyond it. Where the dopant splits degenerate states, an edge or valley is the mean of those that fold onto one k-point of the cell. Changes are from the same cell with no dopant, and an edge's own shift is against the mean potential at the cores of the host's atoms beyond the dopant's neighbours. A share on an atom is that of the weight within all the atoms' spheres. Carriers count as free where over half of their orbital (or 35%, if that gives a whole number of them) lies on the host's few states nearest the edge, or nearly all on its nearest dozen, and the edge itself holds some. Two filled orbitals that share one such state evenly count as one. The plane waves reach 430 eV, with the PAW files Al_GW, Ge_d_GW, In_d_GW and P_GW. Levels are from the doped cell's valence edge, and their ranges are over the k-points that were run. The dopant's own are the states with over a quarter of their weight on it, within the energies that were looked at.", "known_error": "Which of a dopant's carriers are bound, and its own levels, weren't checked against measurements, and one dopant in a cell can't be a mixture of charge states. Mo on 6.25% of In₂O₃'s In sites has no free electrons here in HSE06, though measured Mo-doped films have 2 to 5×10²⁰ cm⁻³. In our tests on F in ZnO and Al in Si, a cutoff of 620 eV with finer grids moved the meta-GGAs' change of gap, Fermi level and mass by at most 1%. For Al in 54 atoms of Si, a finer k-mesh moved HSE06's by 3%, 1% and under 1%. The array's shape matters. For 147 dopants in two shapes of cell, scaled to one concentration, r²SCAN's change of gap differed by a median of 0.012 eV (28% of it), and for one in ten by over 0.04 eV, or more than its own size. ", "HSE06, a screened hybrid": {"k_mesh": "2×2×2, shifted off Γ", "spin": "It was started with a moment, and the array's moments are all parallel. An edge's level is the two spins' mean.", "outcome": "It gives no free carriers.", "moment_bohr_magnetons": {"cell": 0.99, "in_the_dopant's_sphere": 0.17, "in_its_neighbours'": 0.3}, "undoped_gap_eV": 2.265, "gap_change_eV": -0.009, "conduction_edge": {"shift_eV": -0.037, "weight_kept_percent": 99, "on_the_dopant_percent": 4.7, "minority_spin_over_majority_eV": 0.041}, "valence_edge": {"shift_eV": -0.028, "weight_kept_percent": 99, "on_the_dopant_percent": 0.8, "minority_spin_over_majority_eV": 0.034}, "gap_between_the_cell's_filled_and_empty_bands_at_the_k_points_run_eV": 0.132, "next_valleys": [{"band": "conduction", "at": "0.21 of the way from Γ to Z", "from_the_edge_when_undoped_eV": 0.136, "change_eV": -0.027}, {"band": "conduction", "at": "R", "from_the_edge_when_undoped_eV": 0.327, "change_eV": 0.014}], "impurity_bands_in_the_gap": [{"spin": "majority", "range_at_its_few_k_points_eV": [1.38, 1.82], "on_the_dopant_percent": 29, "on_its_neighbours_percent": 43, "can_hold_electrons": 1}], "dopant's_own_levels": [{"shell": "s", "spin": "majority", "range_at_its_few_k_points_eV": [1.51, 1.82], "on_the_dopant_percent": 29}], "energies_looked_at_eV": [-0.9, 5.6], "notes": ["The cell's own gap is narrower than that between these edges, since other states lie between them.", "Its k-mesh is too coarse to give a wide band's mean level or filling, and may part one such band into several entries."]}, "r²SCAN, a meta-GGA": {"k_mesh": "6×6×6, shifted off Γ", "spin": "It was started with a moment, and the array's moments are all parallel. An edge's level is the two spins' mean.", "outcome": "It gives no free carriers.", "moment_bohr_magnetons": {"cell": 0.89, "in_the_dopant's_sphere": 0.15, "in_its_neighbours'": 0.28}, "undoped_gap_eV": 1.92, "gap_change_eV": -0.009, "conduction_edge": {"shift_eV": -0.037, "weight_kept_percent": 99, "on_the_dopant_percent": 4.8, "minority_spin_over_majority_eV": 0.027}, "valence_edge": {"shift_eV": -0.028, "weight_kept_percent": 99, "on_the_dopant_percent": 0.7, "minority_spin_over_majority_eV": 0.029}, "gap_between_the_cell's_filled_and_empty_bands_at_the_k_points_run_eV": -0.147, "next_valleys": [{"band": "conduction", "at": "0.21 of the way from Γ to Z", "from_the_edge_when_undoped_eV": 0.134, "change_eV": -0.045}, {"band": "conduction", "at": "R", "from_the_edge_when_undoped_eV": 0.267, "change_eV": 0.014}], "conduction_band_at_the_level_that_one_electron_for_each_dopant_would_reach": {"slope_over_the_undoped_band's": 0.96, "at_each_pair_of_k_points": [0.96, 0.96, 0.96], "with_only_the_seven_nearest_put_down_to_the_array": 0.96, "with_the_array's_own_slowing": 0.93, "weight_kept_percent": 94, "on_the_dopant_percent": 9.3, "mostly_in_its_shell": "p", "on_the_replaced_atom_when_undoped_percent": 2.5}, "impurity_bands_in_the_gap": [{"spin": "majority", "mean_eV": 1.57, "range_eV": [1.25, 1.69], "filled_percent": 95, "on_the_dopant_percent": 28, "on_its_neighbours_percent": 43, "can_hold_electrons": 1}], "dopant's_own_levels": [{"shell": "s", "lies": "in the gap", "spin": "majority", "mean_eV": 1.57, "range_eV": [1.33, 1.69], "filled_percent": 95, "on_the_dopant_percent": 28}, {"shell": "s", "lies": "in the gap", "spin": "minority", "mean_eV": 1.88, "range_eV": [1.63, 2.01], "filled_percent": 5, "on_the_dopant_percent": 27}], "energies_looked_at_eV": [-1.2, 4.9], "notes": ["The cell's own gap is negative, as its filled and empty bands overlap."]}, "TASK, a meta-GGA made for band gaps": {"k_mesh": "6×6×6, shifted off Γ", "spin": "It was started with a moment, and the array's moments are all parallel. An edge's level is the two spins' mean.", "outcome": "It gives no free carriers.", "moment_bohr_magnetons": {"cell": 0.99, "in_the_dopant's_sphere": 0.22, "in_its_neighbours'": 0.31}, "undoped_gap_eV": 2.321, "gap_change_eV": 0.061, "conduction_edge": {"shift_eV": 0.037, "weight_kept_percent": 99, "on_the_dopant_percent": 0.6, "minority_spin_over_majority_eV": 0.029}, "valence_edge": {"shift_eV": -0.025, "weight_kept_percent": 99, "on_the_dopant_percent": 0.7, "minority_spin_over_majority_eV": 0.043}, "gap_between_the_cell's_filled_and_empty_bands_at_the_k_points_run_eV": 0.07, "next_valleys": [{"band": "conduction", "at": "0.21 of the way from Γ to Z", "from_the_edge_when_undoped_eV": 0.366, "change_eV": -0.152}, {"band": "conduction", "at": "R", "from_the_edge_when_undoped_eV": 0.37, "change_eV": -0.055}], "conduction_band_at_the_level_that_one_electron_for_each_dopant_would_reach": {"slope_over_the_undoped_band's": 0.94, "at_each_pair_of_k_points": [0.93, 0.93, 0.95, 0.95], "with_only_the_seven_nearest_put_down_to_the_array": 0.92, "with_the_array's_own_slowing": 0.88, "weight_kept_percent": 94, "on_the_dopant_percent": 10.0, "mostly_in_its_shell": "p", "on_the_replaced_atom_when_undoped_percent": 2.3}, "impurity_bands_in_the_gap": [{"spin": "majority", "mean_eV": 1.87, "range_eV": [1.6, 1.97], "filled_percent": 99, "on_the_dopant_percent": 29, "on_its_neighbours_percent": 47, "can_hold_electrons": 1}, {"spin": "minority", "mean_eV": 2.32, "range_eV": [2.04, 2.43], "filled_percent": 1, "on_the_dopant_percent": 30, "on_its_neighbours_percent": 44, "can_hold_electrons": 1}], "dopant's_own_levels": [{"shell": "s", "lies": "in the gap", "spin": "majority", "mean_eV": 1.87, "range_eV": [1.67, 1.97], "filled_percent": 99, "on_the_dopant_percent": 29}, {"shell": "s", "lies": "in the gap", "spin": "minority", "mean_eV": 2.32, "range_eV": [2.11, 2.43], "filled_percent": 1, "on_the_dopant_percent": 30}], "energies_looked_at_eV": [-1.2, 5.5], "notes": ["The cell's own gap is narrower than that between these edges, since other states lie between them.", "This method puts another state lowest at the conduction edge's k-point than the others do, so its edge and its change of gap are that state's."]}, "LAK, a meta-GGA made for gaps and bonding": {"k_mesh": "6×6×6, shifted off Γ", "spin": "It was started with a moment, and the array's moments are all parallel. An edge's level is the two spins' mean.", "outcome": "It gives no free carriers.", "moment_bohr_magnetons": {"cell": 0.99, "in_the_dopant's_sphere": 0.2, "in_its_neighbours'": 0.31}, "undoped_gap_eV": 2.325, "gap_change_eV": -0.016, "conduction_edge": {"shift_eV": -0.043, "weight_kept_percent": 99, "on_the_dopant_percent": 5.2, "minority_spin_over_majority_eV": 0.028}, "valence_edge": {"shift_eV": -0.027, "weight_kept_percent": 99, "on_the_dopant_percent": 0.7, "minority_spin_over_majority_eV": 0.033}, "gap_between_the_cell's_filled_and_empty_bands_at_the_k_points_run_eV": 0.044, "next_valleys": [{"band": "conduction", "at": "0.21 of the way from Γ to Z", "from_the_edge_when_undoped_eV": 0.137, "change_eV": -0.079}, {"band": "conduction", "at": "R", "from_the_edge_when_undoped_eV": 0.324, "change_eV": 0.018}], "conduction_band_at_the_level_that_one_electron_for_each_dopant_would_reach": {"slope_over_the_undoped_band's": 0.96, "at_each_pair_of_k_points": [0.96, 0.96, 0.98, 0.96], "with_only_the_seven_nearest_put_down_to_the_array": 0.94, "with_the_array's_own_slowing": 0.88, "weight_kept_percent": 90, "on_the_dopant_percent": 10.0, "mostly_in_its_shell": "p", "on_the_replaced_atom_when_undoped_percent": 2.8}, "impurity_bands_in_the_gap": [{"spin": "majority", "mean_eV": 1.77, "range_eV": [1.47, 1.88], "filled_percent": 99, "on_the_dopant_percent": 29, "on_its_neighbours_percent": 45, "can_hold_electrons": 1}, {"spin": "minority", "mean_eV": 2.24, "range_eV": [1.92, 2.36], "filled_percent": 1, "on_the_dopant_percent": 28, "on_its_neighbours_percent": 41, "can_hold_electrons": 1}], "dopant's_own_levels": [{"shell": "s", "lies": "in the gap", "spin": "majority", "mean_eV": 1.77, "range_eV": [1.54, 1.88], "filled_percent": 99, "on_the_dopant_percent": 29}, {"shell": "s", "lies": "in the gap", "spin": "minority", "mean_eV": 2.24, "range_eV": [2.0, 2.36], "filled_percent": 1, "on_the_dopant_percent": 28}], "energies_looked_at_eV": [-1.2, 5.2], "notes": ["The cell's own gap is narrower than that between these edges, since other states lie between them."]}, "agreement": "The methods agree on the number of free carriers. At the undoped lattice the gap changes by no more than 0.01 eV in HSE06 and r²SCAN, and widens in TASK, and narrows in LAK."}, "run_times": ["PBEsol relaxation of a doped cell in VASP, 6 runs (64 atoms): 234 to 595 s each on 8 vCPUs (AMD EPYC, Intel Xeon).", "r²SCAN relaxation of a doped cell in VASP, 2 runs (64 atoms): 1,557 to 3,925 s each on 32 vCPUs (AMD EPYC, Intel Xeon).", "r²SCAN relaxation of a doped cell in VASP (32 atoms): 710 s on 16 vCPUs (Intel Xeon).", "r²SCAN stress of the doped cell in VASP (32 atoms): 1,844 s on 32 vCPUs (Intel Xeon).", "r²SCAN stress of the undoped cell in VASP (32 atoms): 603 s on 32 vCPUs (AMD EPYC).", "r²SCAN bands of the doped cell in VASP (32 atoms): 881 s on 32 vCPUs (Intel Xeon).", "r²SCAN bands of the undoped cell in VASP (32 atoms): 518 s on 32 vCPUs (AMD EPYC).", "TASK bands of the doped cell in VASP (32 atoms): 1,533 s on 32 vCPUs (AMD EPYC).", "TASK bands of the undoped cell in VASP (32 atoms): 414 s on 32 vCPUs (AMD EPYC).", "LAK bands of the doped cell in VASP (32 atoms): 1,061 s on 32 vCPUs (Intel Xeon).", "LAK bands of the undoped cell in VASP (32 atoms): 549 s on 32 vCPUs (AMD EPYC).", "HSE06 bands of the doped cell in VASP (32 atoms): 2,451 s on 32 vCPUs (AMD EPYC).", "HSE06 bands of the undoped cell in VASP (32 atoms): 1,293 s on 32 vCPUs (AMD EPYC)."]}